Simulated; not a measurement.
{"formula": "ScCo3As2", "space_group": "C2/m", "property": "Bader charges", "method": {"name": "r²SCAN, with Bader's analysis of the density", "program": "our DFT code", "known_error": "In our tests on over 100 crystals, our DFT code's and VASP's mean charges of an element differed by 0.01 e in the median, and by about 0.3 e at most, in perchlorates, where our DFT code's match a calculation with all the electrons."}, "notes": ["Sites are numbered by element in the order of the structure's list, and are given only where an element's atoms differ by 0.05 e or more.", "A Bader charge is not an oxidation state: in a salt it's usually smaller, and in an alloy it also counts how the atoms share the space.", "Our own script averages the atoms' charges, and gives any maximum of the density on a bond between two like atoms of a non-metal or metalloid to those atoms.", "Electrons between the atoms, as in an electride, count as an atom's unless the density has a maximum there.", "The remaining notes are on the crystal's structure and ground state.", "r²SCAN puts the magnetic metals Cr, Fe and Co too low in energy beside many of their compounds, so one that has been made can seem unstable, most of all where that element is among its competing phases.", "r²SCAN can give a metal moments that are too large, or that the real one lacks, and can choose the wrong order."], "structure": {"cell": {"a": 15.108, "b": 3.685, "c": 9.166, "beta": 107.32}, "sites": [["Sc", "2a", 0, 0, 0], ["Sc", "4i", 0.1567, 0, 0.6954], ["Co", "2d", 0, 0.5, 0.5], ["Co", "4i", 0.0422, 0, 0.3329], ["Co", "4i", 0.2146, 0, 0.3906], ["Co", "4i", 0.3184, 0, 0.0315], ["Co", "4i", 0.3822, 0, 0.7984], ["As", "4i", 0.1962, 0, 0.1332], ["As", "4i", 0.3599, 0, 0.5408], ["As", "4i", 0.459, 0, 0.2149]], "relaxed_in": "r²SCAN", "starting_structure": "a calculated one from the Alexandria database"}, "values": {"mean_charges_e": {"Sc": 1.62, "Co": -0.07, "As": -0.7}, "charges_of_unlike_sites_e": {"Co1": -0.06, "Co2": -0.05, "Co3": -0.07, "Co4": -0.05, "Co5": -0.12, "As1": -0.7, "As2": -0.59, "As3": -0.81}, "mean_basin_volumes_Å3": {"Sc": 10.8, "Co": 12.0, "As": 17.2}}, "ground_state": {"method": "r²SCAN", "program": "our DFT code", "energy_above_hull_meV_per_atom": 105, "magnetic_order": "ferrimagnetic", "kind_of_order_is_decided_in_this_method": false}, "run_times": {"this_property": ["Our DFT code, r²SCAN single point with Bader charges (18 atoms, 480 k-points, spin-polarised): 4.2 min on 16 vCPUs (AMD EPYC)."]}}